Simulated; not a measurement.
{"formula": "NdOs4B4", "space_group": "P4_2/n", "property": "surface energy and work function", "of": {"face": "(1 1 0)", "termination": "half a plane of Nd, with B at 0.63 Å beneath it as cut"}, "method": {"name": "r²SCAN on a slab", "program": "our DFT code", "known_error": "In our r²SCAN tests, work functions were 0.2 eV too low on average and up to 0.7 (37 faces of 16 crystals), and five elements' mean surface energies within 21% of measurement; compounds' are untested."}, "notes": ["The surface stress is rough: in our test on one face of a metal, it went from 0.8 to 1.9 N/m with the mesh and the thickness.", "The cut leaves half of one plane on each side, and a face that ends in a whole plane can have very different values.", "The cut breaks 18.7 Nd–B (2.92 to 3.07 Å), 18.7 Nd–Os (3.21 to 3.22 Å), 9.3 Os–B (2.15 Å), 4.7 B–B (1.78 Å) and 4.7 Os–Os (2.92 Å) bonds per nm², besides 9.3 Nd–B (3.47 Å) contacts, for the two new faces together.", "The slab is bare and stoichiometric. A learned potential (PET-OMat) chose its cut and starting positions, from which r²SCAN relaxed it. A reconstruction may have been missed, and no other thickness was tried.", "The values leave out spin–orbit coupling.", "The remaining notes are on the crystal's structure and ground state.", "Nd is calculated as trivalent, with its 4f electrons held in the core, so their moment and levels are left out. Its PAW file is pslibrary's, regenerated with an added f projector that was set by agreement with VASP.", "The ground state's values with spin–orbit coupling are our DFT code's without it, plus the changes that VASP finds in r²SCAN, since our DFT code can't add it with our PAW files that hold 4f electrons in the core."], "structure": {"origin_choice": 2, "cell": {"a": 7.593, "c": 3.988}, "sites": [["Nd", "2a", 0.25, 0.25, 0.25], ["Os", "8g", 0.1043, 0.6439, 0.1387], ["B", "8g", 0.0313, 0.9143, 0.1401]], "relaxed_in": "r²SCAN", "starting_structure": "a measured one from the Crystallography Open Database", "slab": {"atoms": 72, "thickness_A": 10.7, "surface_cell": {"a": 7.98, "b": 10.74, "gamma": 90.0}}}, "values": {"surface_energy_J_per_m2": 2.29, "work_function_eV": 3.24, "tensile_surface_stress_averaged_over_directions_N_per_m": 0.4, "outer_atoms_move_out_from_slab_middle_A": {"Nd": -0.25}}, "ground_state": {"method": "r²SCAN", "program": "our DFT code", "energy_above_hull_meV_per_atom": 0, "magnetic_order_without_4f_moments": "none"}, "notes_on_the_results": {"notes": ["Another cut of this face gives 2.33 J/m², as the mean of its two sides."]}, "run_times": {"this_property": ["The learned potential PET-OMat, first guess at the structure, which DFT may not use (18 atoms): 9 s on 4 vCPUs (Intel Xeon).", "The learned potential PET-OMat, screening and relaxations of candidate slabs, 3 runs (at most 112 atoms): from 73 s (1 face) to 4.9 min (13 faces) on 16 vCPUs (Intel Xeon), summing to 8.2 min.", "Our DFT code, r²SCAN relaxation in a fixed cell, 5 runs (cell with vacuum): from 41 s (36 atoms, 40 k-points, 7 steps) to 5.1 min (72 atoms, 25 k-points, 8 steps) on 16 vCPUs, summing to 11 min.", "Our DFT code, r²SCAN single point, 10 runs: from 28 s (18 atoms, 1,088 k-points) to 4.6 min (72 atoms, 56 k-points, cell with vacuum) on 16 vCPUs, summing to 19 min.", "Together these used 10 vCPU-hours.", "These runs were for 5 cuts of its faces together."]}}